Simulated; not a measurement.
{"formula": "TmAgSe2", "space_group": "P2_12_12_1", "property": "point defect", "of": {"defect": "Br on Se's site", "site": ["Se", "4a", 0.2271, 0.585, 0.7258]}, "method": {"name": "HSE06 supercell at one k-point, with the atoms held where r²SCAN left them after a search in PBEsol, and corrected for its size", "program": "VASP 6.6.1, with our DFT code for the band gap and the permittivities, and pydefect 0.10.1 for the correction"}, "notes": ["Charges from +1 to −1 were calculated, in a supercell of 64 atoms whose images lie 10.8 Å apart. There, at one mean-value k-point, away from Γ, VASP relaxed twelve defect structures with PBEsol, and then, with r²SCAN, the best at each charge that the defect held. A relaxation stops, often at its first step in the second functional, once it is predicted to gain under 4 meV more in the first or 8 meV in the second, and that gain is counted. One that runs out of steps may have up to 50 meV left. The size correction (after Kumagai and Oba) uses a static permittivity of 14.7 to 17.6 by axis. Of two sites it is on the one that is lowest at a charge of +1, by 0.06 eV in PBEsol. Its other charges were started only there, and on another site its levels may differ.", "Only the nearest neighbours are listed, so longer bonds may be left out.", "A shallow level's depth isn't the hybrid's own, since the model takes its mass and permittivity from the study in r²SCAN.", "The remaining notes are on the crystal's structure and ground state.", "Tm is calculated as trivalent, with its 4f electrons held in the core, so their moment and levels are left out. Its PAW file is pslibrary's, regenerated with an added f projector that was set by agreement with VASP.", "Tm's empty 4f level may really lie below the conduction band, and narrow the gap.", "r²SCAN puts Cu's and Ag's filled d levels too high, so such a compound's gap is typically 0.6 to 1.1 eV too narrow, and can close."], "caution": "Some of these results are doubtful; see the notes after them.", "values": {"host_band_gap_eV": 2.05, "stable_charges": [1, 0], "transition_levels": [{"charges": "+1/0", "above_valence_band_eV": 2.01, "below_conduction_band_eV": 0.04, "kind": "shallow donor"}]}, "structure": {"cell": {"a": 4.169, "b": 6.803, "c": 13.614}, "sites": [["Ag", "4a", 0.0122, 0.208, 0.3761], ["Tm", "4a", 0.2275, 0.7098, 0.3715], ["Se", "4a", 0.2271, 0.585, 0.7258], ["Se", "4a", 0.2324, 0.9846, 0.5276]], "relaxed_in": "r²SCAN", "starting_structure": "a calculated one from the Materials Project"}, "ground_state": {"method": "r²SCAN", "program": "our DFT code", "energy_above_hull_meV_per_atom": 5, "magnetic_order_without_4f_moments": "none"}, "notes_on_the_results": {"notes": ["VASP then ran HSE06 on three of the defect's structures and on the perfect cell, with the atoms held. Those are the states that were stable in r²SCAN or might become so, and the hybrid hasn't tested any other charge. The valence-band top is the perfect cell's highest level, moved by r²SCAN's step from its k-point to the true top, and the gap of 2.1 eV is HSE06's by our DFT code. The 4f electrons of Tm are held in the core, so any band edge, level or trapping that they would bring is left out.", "As the Fermi level rises through the gap, the defect's charge goes from +1 to 0. (+1/0) is shallow: no deeper state of its electron was found, and a hydrogen-like model with a calculated band mass of 0.81 free-electron masses binds it by roughly 0.041 eV. No negative state was found to be stable in the gap (though the crossing (+1/−1) lies only 0.29 eV inside the conduction band).", "Counting from the valence-band top, the study from r²SCAN's energies, in the same gap, has (+1/0) shallow, about 0.041 eV from the conduction-band bottom by a hydrogen-like model.", "At a charge of +1, it has 3 Tm at 2.90 to 2.94 Å, where Se had 2 Ag at 2.71 Å and 3 Tm at 2.83 Å (of which 2 Ag are now 3.69 to 4.03 Å away), and one Ag atom has moved 1.5 Å away from the defect's site.", "In HSE06 some of the charge is in a band at a charge of 0, so that state is left out.", "At a charge of −1 the extra electrons spread widely from each of the search's usual starting structures that settled in PBEsol, whose conduction band lies too low. So four distorted starting structures were relaxed again at a k-point where that band lies 0.09 eV higher. The lowest structure that kept those electrons localised was relaxed in r²SCAN at the usual k-point, and kept them there too.", "These further numbers aren't settled. A state at a charge of 0 isn't counted, since some of the charge is in a band. If it is counted, then by HSE06's own states, at +1, 0 and −1, (+1/0) lies 0.23 eV inside the conduction band. The energy of so spread an electron depends on the cell. At its one k-point, the perfect crystal's lowest empty level lies 0.39 eV above the conduction-band bottom, and the electron gains up to 0.08 eV by exchange with itself.", "The remaining notes are on the crystal's structure and ground state.", "The crystal lies 5 meV per atom above another structure of this formula, one built by analogy with a form of TmAgTe₂, in space group P-42_1m."], "on_the_method": {"known_error": "Twenty donors' levels were 0.13 eV from measured ones on average, but the eight deeper than 0.1 eV were 0.3 off and the worst 1.2."}}, "run_times": {"this_property": ["Our DFT code, r²SCAN single point (16 atoms, 24 k-points): 23 s on 4 vCPUs (AMD EPYC).", "Our DFT code, HSE06 single point with band energies (16 atoms, 24 k-points, bands at 2 k-points): 3.6 min on 16 vCPUs (AMD EPYC).", "Our DFT code, r²SCAN single point with band energies (16 atoms, 64 k-points, bands at 4 k-points): 29 s on 4 vCPUs (AMD EPYC).", "Our DFT code, r²SCAN DFPT Γ-point phonons, permittivity and Born charges with their ground state (16 atoms, 48 k-points, 960-point k-mesh for the field's response in a reduced basis): 4.7 min on one H100 GPU.", "pydefect, finite-size charge corrections, 14 runs: 2 to 3 s each on 4 vCPUs (AMD EPYC), summing to 37 s.", "Its runs, timed or not, include those on the perfect crystal, and the semilocal search for the defect's structures."]}}